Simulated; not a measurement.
{"formula": "ScCoRu", "space_group": "Imma", "property": "orbital make-up of the electronic states", "method": {"name": "r²SCAN, with Löwdin's projections of the states", "program": "our DFT code", "known_error": "In our tests on 61 crystals, our DFT code and VASP agreed within 0.05 eV on a centre and 1 point on a share nine times in ten, but another choice of orbitals often changes a share by 10 to 60% of itself, and typically moves a centre by 0.1 eV, or by 0.3 for an early metal's d and 0.7 for a metal's p."}, "notes": ["Our DFT code projects the states on free atoms' orbitals, made orthogonal by Löwdin's method, and our own script averages over energy, so counts and shares are approximate.", "A shell's centre is the mean energy of the middle 80% of its filled states, over all its element's atoms, and its marks are the means around their 10% and 90% points. Its count includes its share of the bonds, so a formally empty shell has one too.", "Energies are from the Fermi level, and states are counted down to −12 eV, or −17 for Sc 3d. A shell may have gaps between its marks, so its centre is a mean and needn't be a level. Weight in a distant band can pull a mark far out, and the centre too.", "Densities of states are of both spins, and are converged to about 5%, except beside narrow peaks and in dips. Those at the Fermi level are averaged over about 0.1 eV, so beside a steep edge they take in its tail.", "The rest of the states lies in shells that aren't named, such as most elements' outer s, or in no orbital, as between the atoms. Most metals' empty p shells aren't projected on, so their neighbours' counts and shares take in part of that weight.", "The d shell of Sc is wide enough to take in part of the neighbours' states, so its weight in the filled states and at the Fermi level can be too high.", "The remaining notes are on the crystal's structure and ground state.", "r²SCAN puts the magnetic metals Cr, Fe and Co too low in energy beside many of their compounds, so one that has been made can seem unstable, most of all where that element is among its competing phases.", "r²SCAN can give a metal moments that are too large, or that the real one lacks, and can choose the wrong order."], "caution": "The crystal's structure or ground state is in some doubt; see the notes after the results.", "structure": {"cell": {"a": 5.078, "b": 5.096, "c": 6.979}, "sites": [["Sc", "4e", 0, 0.25, 0.6285], ["Co", "4c", 0.25, 0.25, 0.25], ["Ru", "4a", 0, 0, 0]], "relaxed_in": "r²SCAN", "starting_structure": "a calculated one, made by putting other elements into a structure from the Materials Project or the Crystallography Open Database and relaxing it with the learned potential PET-OMat"}, "values": {"filled_shells": {"Sc 3d": {"electrons_per_atom": 1.8, "centre_eV": -2.17, "lower_mark_eV": -4.4, "upper_mark_eV": -0.5}, "Co 3d": {"electrons_per_atom": 7.7, "centre_eV": -2.47, "lower_mark_eV": -4.2, "upper_mark_eV": -0.8}, "Ru 4d": {"electrons_per_atom": 7.4, "centre_eV": -2.88, "lower_mark_eV": -4.7, "upper_mark_eV": -0.9}}, "states_at_the_fermi_level_per_eV_per_atom": 0.49, "mean_states_per_eV_per_atom_in_ranges_from_the_fermi_level": {"−1.5 to 0 eV": 1.02, "−0.3 to 0 eV": 0.5, "0 to 0.3 eV": 0.63, "0 to 1.5 eV": 0.97}, "shares_at_the_fermi_level_percent": {"Ru 4d": 34, "Co 3d": 30, "Sc 3d": 23, "the rest": 13}, "states_at_the_fermi_level_per_eV_per_atom_of_its_element": {"Sc 3d": 0.34, "Co 3d": 0.44, "Ru 4d": 0.5}}, "ground_state": {"method": "r²SCAN", "program": "our DFT code", "energy_above_hull_meV_per_atom": 31, "magnetic_order": "antiferromagnetic", "kind_of_order_is_decided_in_this_method": false}, "notes_on_the_results": {"notes": ["Within 1.5 eV of the Fermi level the density of states, per eV and atom and averaged over about 0.1 eV, is highest (1.51) at the lower end of that range. Within 1.5 eV of the Fermi level it is lowest (0.47) at −0.05 eV.", "The remaining notes are on the crystal's structure and ground state.", "The magnetic order is undecided, since the lowest states are too close to rank with confidence."]}, "run_times": {"this_property": ["Our DFT code, r²SCAN single point with density of states (6 atoms, 10×10×10 k-mesh, 18×18×18 k-mesh for the density of states, spin-polarised): 1.8 min on 16 vCPUs (AMD EPYC)."]}}